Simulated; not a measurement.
{"formula": "Ag3SbS4", "space_group": "Pmn2_1", "property": "spontaneous polarisation and its reversal", "method": {"name": "r²SCAN, with a search for a non-polar structure from which the Berry phase could be followed, at 0 K", "program": "The DFT code, with our own scripts for that search", "known_error": "In our tests on eight crystals a second program repeated the reference's energy within about 4 meV per atom, but those references all had sound paths to their crystals, and lay less than 200 meV per atom above them."}, "notes": ["The reference was relaxed with its symmetry held, and is given with its own axes, origin and order of sites.", "The search went on to far references, which take a large shear, or a shift of over 1.2 Å for some atom or 0.56 Å as a root mean square.", "Of five far references that were found, DFT was given only the two that a learned potential, PET-OMat, chose after relaxing each itself. No value here is the potential's.", "The values leave out spin–orbit coupling.", "The remaining notes are on the crystal's structure and ground state.", "r²SCAN puts Cu's and Ag's filled d levels too high, so such a compound's gap is typically 0.6 to 1.1 eV too narrow, and can close."], "caution": "Some of these results are doubtful; see the notes after them.", "values": {"spontaneous_polarisation_μC_per_cm2": null, "switching_barrier_upper_bound_meV_per_atom": null, "polar_well_depth_upper_bound_meV_per_atom": null, "ideal_switching_field_upper_bound_MV_per_cm": null, "reference_energy_above_the_crystal_meV_per_atom": 55.6, "reference_structure": {"space_group": "Pmmn", "origin_choice": 2, "cell": {"a": 5.336, "b": 10.795, "c": 5.414}, "sites": [["Ag", "2a", 0.25, 0.25, 0.2486], ["Ag", "4e", 0.25, 0.0002, 0.7522], ["Sb", "2b", 0.25, 0.75, 0.2604], ["S", "2a", 0.25, 0.25, 0.7572], ["S", "2b", 0.25, 0.75, 0.7221], ["S", "4e", 0.25, 0.5055, 0.2498]]}}, "structure": {"cell": {"a": 8.063, "b": 7.106, "c": 6.762}, "sites": [["Ag", "2a", 0, 0.1532, 0], ["Ag", "4b", 0.2424, 0.3209, 0.4792], ["Sb", "2a", 0, 0.8233, 0.4928], ["S", "2a", 0, 0.1339, 0.6206], ["S", "2a", 0, 0.8206, 0.1428], ["S", "4b", 0.2404, 0.6618, 0.6065]], "relaxed_in": "r²SCAN", "starting_structure": "a calculated one from the Open Quantum Materials Database"}, "ground_state": {"method": "r²SCAN", "program": "dft", "energy_above_hull_meV_per_atom": 9, "magnetic_order": "none"}, "notes_on_the_results": {"notes": ["No polarisation or barrier is given. The reference is a non-polar structure halfway to the reversed crystal, but it has no gap, or one under 0.15 eV, in r²SCAN (whose gaps are usually too narrow). Each atom is taken straight to a nearby place of its kind in the reversed copy, so routes on which a group turns far, and most on which layers slide, aren't tried.", "With no path to it, a reference this high says little of how firmly the crystal is polar, and no depth is given for the polar well.", "A far one, in space group Cmcm, lies 56.2 meV per atom above the crystal. It gives no polarisation, since it has no gap, or one under 0.15 eV, in r²SCAN (whose gaps are usually too narrow).", "A far one, in space group Pmna, lies 141 meV per atom above the crystal. It gives no polarisation, since it has no gap, or one under 0.15 eV, in r²SCAN (whose gaps are usually too narrow)."]}, "run_times": {"this_property": ["r²SCAN relaxation, 7 runs (16 atoms): from 12 s (120 k-points, 5 steps) to 42 s (48 k-points, 21 steps) on 16 vCPUs (AMD EPYC), summing to 2.8 min.", "r²SCAN single point, 3 runs (16 atoms): from 9 s (300 k-points) to 12 s (256 k-points) on 16 vCPUs (AMD EPYC), summing to 32 s.", "The learned potential PET-OMat, screening of polarisation-switching paths (16 atoms, 5 paths): 28 s on 4 vCPUs (Intel Xeon).", "Together these used 55 vCPU-minutes."]}}